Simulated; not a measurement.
{"formula": "Y3ZrCu4", "space_group": "P4/mmm", "property": "orbital make-up of the electronic states", "method": {"name": "r²SCAN, with Löwdin's projections of the states", "program": "our DFT code", "known_error": "In our tests on 61 crystals, our DFT code and VASP agreed within 0.05 eV on a centre and 1 point on a share nine times in ten, but another choice of orbitals often changes a share by 10 to 60% of itself, and typically moves a centre by 0.1 eV, or by 0.3 for an early metal's d and 0.7 for a metal's p."}, "notes": ["Our DFT code projects the states on free atoms' orbitals, made orthogonal by Löwdin's method, and our own script averages over energy, so counts and shares are approximate.", "A shell's centre is the mean energy of the middle 80% of its filled states, over all its element's atoms, and its marks are the means around their 10% and 90% points. Its count includes its share of the bonds, so a formally empty shell has one too.", "Energies are from the Fermi level, and states are counted down to −12 eV, or −17 for Y 4d and Zr 4d. A shell may have gaps between its marks, so its centre is a mean and needn't be a level. Weight in a distant band can pull a mark far out, and the centre too.", "Densities of states are of both spins, and are converged to about 5%, except beside narrow peaks and in dips. Those at the Fermi level are averaged over about 0.1 eV, so beside a steep edge they take in its tail.", "The rest of the states lies in shells that aren't named, such as most elements' outer s, or in no orbital, as between the atoms. Most metals' empty p shells aren't projected on, so their neighbours' counts and shares take in part of that weight.", "The d shell of Y is wide enough to take in part of the neighbours' states, so its weight in the filled states and at the Fermi level can be too high."], "caution": "The crystal's structure or ground state is in some doubt; see the notes after the results.", "structure": {"cell": {"a": 3.407, "c": 13.689}, "sites": [["Y", "1a", 0, 0, 0], ["Y", "2g", 0, 0, 0.2558], ["Zr", "1b", 0, 0, 0.5], ["Cu", "2h", 0.5, 0.5, 0.1259], ["Cu", "2h", 0.5, 0.5, 0.3967]], "relaxed_in": "r²SCAN", "starting_structure": "a calculated one from the Alexandria database"}, "values": {"filled_shells": {"Y 4d": {"electrons_per_atom": 2.3, "centre_eV": -2.01, "lower_mark_eV": -4.1, "upper_mark_eV": -0.3}, "Zr 4d": {"electrons_per_atom": 3.2, "centre_eV": -2.06, "lower_mark_eV": -4.3, "upper_mark_eV": -0.2}, "Cu 3d": {"electrons_per_atom": 9.7, "centre_eV": -3.26, "lower_mark_eV": -3.7, "upper_mark_eV": -2.7}}, "states_at_the_fermi_level_per_eV_per_atom": 0.54, "mean_states_per_eV_per_atom_in_ranges_from_the_fermi_level": {"−1.5 to 0 eV": 0.64, "−0.3 to 0 eV": 0.62, "0 to 0.3 eV": 0.77, "0 to 1.5 eV": 0.78}, "shares_at_the_fermi_level_percent": {"Y 4d": 45, "Zr 4d": 24, "Cu 3d": 9, "the rest": 22}, "states_at_the_fermi_level_per_eV_per_atom_of_its_element": {"Y 4d": 0.66, "Zr 4d": 1.04, "Cu 3d": 0.096}}, "ground_state": {"method": "r²SCAN", "program": "our DFT code", "energy_above_hull_meV_per_atom": 41, "magnetic_order": "ferromagnetic", "kind_of_order_is_decided_in_this_method": false}, "notes_on_the_results": {"notes": ["Within 1.5 eV of the Fermi level the density of states, per eV and atom and averaged over about 0.1 eV, is highest (1.26) at +0.60 eV. It stays above half of that from +0.08 to +0.88 eV. Within 1.5 eV of the Fermi level it is lowest (0.30) at +1.00 eV.", "The remaining notes are on the crystal's structure and ground state.", "The magnetic order is undecided, since the lowest states are too close to rank with confidence. DFT often gives a metal weak moments that the real one lacks, so this one's may not be real."]}, "run_times": {"this_property": ["Our DFT code, r²SCAN single point with density of states (8 atoms, 300 k-points, 1,805-point k-mesh for the density of states, spin-polarised): 35 s on 16 vCPUs (AMD EPYC)."]}}